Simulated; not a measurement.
{"formula": "Ga2TeSeS", "space_group": "Cc", "property": "band gap", "method": {"name": "HSE06, without phonons or spin–orbit coupling, but for the values that name the coupling", "program": "dft", "known_error": "In our tests on 150 semiconductors to which it gave 1 to 4 eV, HSE06 missed the measured gap by 0.3 eV on average, and was up to about 1 eV too narrow in ionic ones."}, "notes": ["HSE06's band edges were sought on its k-mesh, at points where the ground state's bands lie at or near their edges, and where its own levels pointed to a narrower gap. So a place that symmetry doesn't fix is usually taken from those bands, and is only rough.", "The change that spin–orbit coupling makes to the gap is from HSE06 made self-consistent with it.", "Coordinates of k are in the reciprocal axes of the conventional cell."], "values": {"band_gap_eV": 1.35, "gap_type": "indirect", "valence_top_at": "near k = (0, 0.26, 0)", "conduction_bottom_at": "Γ", "least_direct_gap_eV": 1.4, "least_direct_gap_at": "Γ", "band_gap_with_spin_orbit_eV": 1.31, "least_direct_gap_with_spin_orbit_eV": 1.36}, "structure": {"cell": {"a": 11.77, "b": 7.037, "c": 7.201, "beta": 120.04}, "sites": [["Ga", "4a", 0, 0.0655, 0], ["Ga", "4a", 0.1703, 0.4133, 0.4928], ["Te", "4a", 0.2201, 0.1005, 0.6913], ["Se", "4a", 0.0339, 0.4071, 0.103], ["S", "4a", 0.3707, 0.427, 0.126]], "relaxed_in": "r²SCAN+rVV10", "starting_structure": "a calculated one from the Open Quantum Materials Database"}, "ground_state": {"method": "r²SCAN+rVV10", "program": "dft", "energy_above_hull_meV_per_atom": 54, "band_gap_eV": 0.94, "band_gap_with_spin_orbit_eV": 0.91, "magnetic_order": "none"}, "notes_on_the_results": {"notes": ["At their nearest, the two edges' k-points lie 0.23 Å⁻¹ apart."]}, "run_times": {"this_property": ["HSE06 single point with band energies, 2 runs (10 atoms): 10 s (16 k-points, bands at 1 k-point) and 61 s (60 k-points, bands at 4 k-points) on 16 vCPUs (Intel Xeon).", "HSE06+SOC single point with band energies (10 atoms, 16 k-points, bands at 1 k-point): 1.7 min on 16 vCPUs (Intel Xeon).", "Together these used 46 vCPU-minutes."]}}